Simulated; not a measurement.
{"formula": "BaCu9Ge4", "space_group": "I4/mcm", "property": "electric field gradients and quadrupole couplings", "method": {"name": "r²SCAN", "program": "dft", "known_error": "In our tests on 74 crystals, 83 quadrupole couplings of various elements lay typically 10% from the measured ones, and within 25% four times in five, though small ones can be far off."}, "notes": ["The gradients are for atoms at rest. Vzz is the tensor's principal value of largest size. A coupling is the size of eQVzz/h, for the isotope's tabulated quadrupole moment Q (Stone, IAEA, INDC(NDS)-0833, 2021). A site's number counts its element's sites in the structure's order."], "caution": "Some of these results are doubtful; see the notes after them.", "values": {"sites": {"Ba": {"Vzz_1e21_V_per_m2": -2.12, "asymmetry": 0.0, "isotope": "137Ba", "quadrupole_coupling_size_MHz": 12.1, "highest_NQR_line_MHz": 6.05}, "Cu1": {"Vzz_1e21_V_per_m2": -3.15, "asymmetry": 0.52, "Vzz_axis": "at right angles to c", "isotope": "63Cu", "quadrupole_coupling_size_MHz": 16.7, "highest_NQR_line_MHz": 8.73}, "Cu2": {"Vzz_1e21_V_per_m2": -2.71, "asymmetry": 0.09, "Vzz_axis": "at right angles to c", "isotope": "63Cu", "quadrupole_coupling_size_MHz": 14.4, "highest_NQR_line_MHz": 7.22}, "Cu3": {"Vzz_1e21_V_per_m2": -1.41, "asymmetry": 0.9, "Vzz_axis": "at 40° to its shortest bond (to Ge)", "isotope": "63Cu", "quadrupole_coupling_size_MHz": 7.49, "highest_NQR_line_MHz": 4.23}, "Ge": {"Vzz_1e21_V_per_m2": 6.35, "asymmetry": 0.44, "isotope": "73Ge", "quadrupole_coupling_size_MHz": 30.1, "highest_NQR_line_MHz": 4.94}}}, "structure": {"cell": {"a": 8.29, "c": 11.956}, "sites": [["Ba", "4a", 0, 0, 0.25], ["Cu", "4d", 0, 0.5, 0], ["Cu", "16k", 0.0616, 0.2049, 0], ["Cu", "16l", 0.1162, 0.6162, 0.3223], ["Ge", "16l", 0.1785, 0.6785, 0.1198]], "relaxed_in": "r²SCAN", "starting_structure": "a measured one from the Crystallography Open Database"}, "ground_state": {"method": "r²SCAN", "program": "dft", "energy_above_hull_meV_per_atom": 0, "magnetic_order": "none"}, "notes_on_the_results": {"notes": ["By Löwdin's projections, Cu1's d orbitals hold 9.76 electrons, and dxy + dx²−y² − (dxz + dyz)/2 − dz² is −0.06, with z along the axis of Vzz; Cu2's d orbitals hold 9.74 electrons, and dxy + dx²−y² − (dxz + dyz)/2 − dz² is −0.06, with z along the axis of Vzz; Cu3's d orbitals hold 9.74 electrons, and dxy + dx²−y² − (dxz + dyz)/2 − dz² is 0.00, with z along the axis of Vzz. These counts move charge from anions to cations, so they compare only between sites with like neighbours, and to about 0.03 electron. A positive imbalance makes Vzz more positive, but uneven p orbitals, which aren't counted, often outweigh it.", "At Ba and Ge, a coarser mesh of k-points may change the gradient by up to a quarter, or by 0.04 × 10²¹ V/m² where it is small.", "Where the asymmetry is near 1, Vzz's sign and axis say little."]}, "run_times": {"this_property": ["r²SCAN single point with electric field gradients (28 atoms, 245 k-points): 28 s on 16 vCPUs (AMD EPYC).", "r²SCAN single point with electric field gradients (28 atoms, 5×5×5 k-mesh): 46 s on 4 vCPUs (AMD EPYC).", "r²SCAN single point (28 atoms, 6×6×6 k-mesh): 38 s on 16 vCPUs (AMD EPYC).", "Together these used 21 vCPU-minutes."]}}